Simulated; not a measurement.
{"formula": "Fe3Pt", "space_group": "I4/mmm", "property": "relaxed structure and formation energy", "method": {"name": "r²SCAN", "program": "dft", "known_error": "On magnetic metals in our tests, it missed measured formation enthalpies by 0.08 eV per atom and volumes by 2% on average. Its competing phases and elements may have used any of our builds. Put on one zero, their energies agreed within 0.13 meV per atom in nine of ten, but about one magnetic run in fifty ended in another state."}, "notes": ["A learned potential took the relaxation's first steps, and DFT finished it. No distortion of lower symmetry was looked for, except any that an order of spins or orbitals brings, so the crystal may be unstable against one.", "The values with spin–orbit coupling rest on a further run, with no atom moved and the spins started along c. All the others leave it out.", "The hull is built from a list of measured and predicted phases of these elements, in the same method. Most of those were relaxed by a learned potential and then loosely by DFT, which in a few left the potential's cell as it was.", "In our tests the cohesive energies of 22 transition metals missed by 0.4 eV per atom on average, and a compound carries its elements' errors in proportion.", "The states at the Fermi level are averaged over about 0.1 eV.", "A label such as Fe1 counts that element's sites, in the structure's order.", "The formation energy is relative to ferromagnetic bcc Fe and fcc Pt.", "r²SCAN puts the magnetic metals Cr, Fe and Co too low in energy beside many of their compounds, so one that has been made can seem unstable, most of all where that element is among its competing phases. In our tests, the formation energies of CoSb, Co₂P, Zr₂Co, HfCo₂, FeGe, FeSi and Cr₃Si lay about 0.1 to 0.2 eV per atom above measured ones, but those of Pt's alloys with Cr or Fe (CrPt₃, FePt, FePt₃ and Fe₃Pt) lay about as far below.", "r²SCAN can give a metal moments that are too large, or that the real one lacks, and can choose the wrong order."], "values": {"formation_energy_eV_per_atom": -0.154, "energy_above_hull_meV_per_atom": 53, "cohesive_energy_eV_per_atom": 5.07, "band_gap_eV": 0.0, "states_at_fermi_level_per_eV_per_atom": 0.68, "unenhanced_sommerfeld_coefficient_mJ_per_K2_per_mol_of_atoms": 1.61, "density_g_per_cm3": 11.45, "volume_Å3_per_atom": 13.15, "magnetic_order": "ferromagnetic", "kind_of_order_is_decided_in_this_method": true, "net_moment_μB_per_formula_unit": 9.34, "formation_energy_with_spin_orbit_eV_per_atom": -0.152, "band_gap_with_spin_orbit_eV": 0.0, "states_at_fermi_level_with_spin_orbit_per_eV_per_atom": 0.68, "dimensions_of_bonding": 3, "is_polar": false, "nearest_neighbours_Å": {"Fe–Fe": 2.57, "Fe–Pt": 2.57}, "neighbours": {"Fe1": "8 Fe (4 at 2.57 and 4 at 2.70 Å) and 4 Pt at 2.68 Å [cuboctahedron]", "Fe2": "8 Fe (4 at 2.57 and 4 at 2.69 Å) and 4 Pt at 2.71 Å [cuboctahedron]", "Fe3": "4 Pt at 2.57 Å and 8 Fe (4 at 2.69 and 4 at 2.70 Å) [cuboctahedron]", "Pt": "12 Fe (4 at 2.57, 4 at 2.68 and 4 at 2.71 Å) [cuboctahedron]"}, "shortest_distances_of_other_pairs_Å": {"Pt–Pt": 3.64}, "lowest_mixture_of_other_formulas": [{"formula": "Fe5Pt", "space_group": "Cmmm", "share_of_atoms": 0.75, "formation_energy_eV_per_atom": -0.16, "structure_is_from": "Alexandria"}, {"formula": "FePt", "space_group": "P4/mmm", "share_of_atoms": 0.25, "formation_energy_eV_per_atom": -0.341, "structure_is_from": "the Materials Project"}], "energy_above_that_mixture_meV_per_atom": 51, "lower_form_from_the_search_of_magnetic_orders": {"space_group": "Immm", "cell": {"a": 3.141, "b": 4.078, "c": 16.267}, "sites": [["Fe", "2a", 0, 0, 0], ["Fe", "2c", 0.5, 0.5, 0], ["Fe", "4i", 0, 0, 0.2461], ["Fe", "4j", 0.5, 0, 0.1243], ["Pt", "4j", 0.5, 0, 0.375]]}}, "measured": ["Measured on Fe3Pt (Cu3Au (L1_2) type, ordered, Pm-3m): saturation moment per atom 2.2 μB (extrapolated to 0 K, magnetization).", "Measured on Fe0.75Pt0.25 (Pm-3m): saturation moment per atom 2.15 μB.", "Measured on Fe3Pt (Pm-3m): volume 12.97 Å³/atom (diffraction).", "Measured on Fe3Pt (Pm-3m): volume 14.49 Å³/atom (diffraction)."], "structure": {"cell": {"a": 3.636, "c": 15.914}, "sites": [["Fe", "4c", 0, 0.5, 0], ["Fe", "4d", 0, 0.5, 0.25], ["Fe", "4e", 0, 0, 0.1254], ["Pt", "4e", 0, 0, 0.376]], "relaxed_in": "r²SCAN", "before_relaxation": {"source": "a calculated one from the Alexandria database", "space_group": "I4/mmm", "cell": {"a": 3.719, "c": 15.114}, "sites": [["Fe", "4c", 0, 0.5, 0], ["Fe", "4d", 0, 0.5, 0.25], ["Fe", "4e", 0, 0, 0.1235], ["Pt", "4e", 0, 0, 0.3749]]}}, "notes_on_the_results": {"notes": ["The search of magnetic orders also led to another form, with space group Immm and 13.02 Å³ per atom, which is 20 meV per atom lower. That form is ferromagnetic, with moments of up to 3.14 μB within atomic spheres.", "Neighbours in that form: Fe1 has 8 Fe (4 at 2.56 and 4 at 2.57 Å) and 4 Pt at 2.88 Å. Fe2 has 4 Pt at 2.57 Å and 8 Fe (4 at 2.57 and 4 at 2.87 Å). Fe3 has 8 Fe (2 at 2.53, 4 at 2.58 and 2 at 2.93 Å) and 4 Pt (2 at 2.62 and 2 at 2.84 Å). Fe4 has 8 Fe (4 at 2.53 to 2.56 and 4 at 2.87 to 2.93 Å) and 4 Pt at 2.57 Å. Pt has 12 Fe at 2.57 to 2.88 Å. The shortest Pt–Pt distance is 3.14 Å.", "The other values and the later notes are of the crystal, and not of that form.", "The crystal lies 53 meV per atom above another structure of this formula, one from Alexandria in space group Pm-3n. That structure has a formation energy of −0.207 eV per atom and 13.2 Å³ per atom, and is listed with 8 atoms in its primitive cell. On its own mesh of k-points, that structure's gap is zero in r²SCAN.", "Another structure of this formula, a measured one (COD 1523353) in space group Pm-3m, is level with the crystal, and has nearly the same volume."]}, "run_times": {"relaxation_and_ground_state": ["The learned potential PET-OMat, first guess at the structure, which DFT may not use (8 atoms): 8 s on 4 vCPUs (AMD EPYC).", "r²SCAN single point, 13 runs (8 atoms): from 12 s (80 k-points, spin-polarised) to 55 s (800 k-points, spin-polarised) on 4 vCPUs (Intel Xeon), summing to 5.8 min.", "r²SCAN single point, 9 runs (spin-polarised): from 9 s (8 atoms, 960 k-points) to 62 s (16 atoms, 256 k-points, light settings) on 16 vCPUs, summing to 4.3 min.", "r²SCAN relaxation, 10 runs (spin-polarised): from 8 s (8 atoms, 400 k-points, 7 steps) to 71 s (32 atoms, 100 k-points, 10 steps) on 16 vCPUs, summing to 4.0 min.", "r²SCAN single point with band energies (8 atoms, 800 k-points, bands at 184 k-points, spin-polarised): 28 s on 16 vCPUs (Intel Xeon).", "r²SCAN single point with density of states (8 atoms, 243 k-points, 1,944-point k-mesh for the density of states, spin-polarised): 8 s on 16 vCPUs (AMD EPYC).", "r²SCAN+SOC single point with density of states (8 atoms, 243 k-points, 1,944-point k-mesh for the density of states): 23 s on 16 vCPUs (AMD EPYC).", "Together these used 2.9 vCPU-hours."]}}